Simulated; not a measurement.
{"formula": "YIr2Ga2", "space_group": "P4/nmm", "property": "Mössbauer parameters", "of": {"nucleus": "193Ir"}, "method": {"name": "r²SCAN", "program": "dft", "known_error": "These runs use's own PAW data, which differ from the ground state's."}, "notes": ["Spin–orbit coupling is left out, which can move the gradients at and beside Ir. In our tests it moved some heavy elements' by next to nothing, and Bi's in Bi₂Se₃ by over half."], "values": {"sites": {"Ir1": {"isomer_shift_mm_per_s": -0.08, "quadrupole_splitting_mm_per_s": 4.41, "Vzz_1e21_V_per_m2": 28.6, "asymmetry": 0, "Vzz_axis": "along c"}, "Ir2": {"isomer_shift_mm_per_s": 1.09, "quadrupole_splitting_mm_per_s": -1.31, "Vzz_1e21_V_per_m2": -8.48, "asymmetry": 0, "Vzz_axis": "along c (towards a neighbouring Ga)"}}, "mean_isomer_shift_mm_per_s": 0.51}, "structure": {"origin_choice": 2, "cell": {"a": 4.22, "c": 10.078}, "sites": [["Y", "2c", 0.25, 0.25, 0.2342], ["Ir", "2a", 0.75, 0.25, 0], ["Ir", "2c", 0.25, 0.25, 0.6313], ["Ga", "2b", 0.75, 0.25, 0.5], ["Ga", "2c", 0.25, 0.25, 0.8723]], "relaxed_in": "r²SCAN", "starting_structure": "a calculated one from the Open Quantum Materials Database"}, "ground_state": {"method": "r²SCAN", "program": "dft", "energy_above_hull_meV_per_atom": 5, "magnetic_order": "none"}, "notes_on_the_results": {"notes": ["The parameters are for atoms at rest. Velocities are for the γ ray of 73 keV. The splitting has the sign of eQVzz, for the ground level's tabulated quadrupole moment Q of +751 mb (Stone, IAEA, INDC(NDS)-0833, 2021). A site's number counts its element's sites in the structure's order.", "By Löwdin's projections in the DFT code, Ir1's d orbitals hold 8.12 electrons, and dxy + dx²−y² − (dxz + dyz)/2 − dz² is −0.15, with z along the axis of Vzz; Ir2's d orbitals hold 8.23 electrons, and dxy + dx²−y² − (dxz + dyz)/2 − dz² is +0.03, with z along the axis of Vzz. These counts move charge from anions to cations, so they compare only between sites with like neighbours, and to about 0.03 electron. A positive imbalance makes Vzz more positive, but uneven p orbitals, which aren't counted, often outweigh it.", "The isomer shift is against Ir metal, from the density at the nucleus by a straight line that is fitted to the measured shifts of 7 sites. So few sites make the known error itself unsure, and five of them are complex ions, which we calculated in salts of our own choice."]}, "run_times": {"this_property": ["r²SCAN single point with electric field gradients (10 atoms, 2,250 k-points): 70 s on 4 vCPUs (Intel Xeon).", "r²SCAN single point with electric field gradients on a coarser k-mesh as a check (10 atoms, 1,024 k-points): 28 s on 4 vCPUs (Intel Xeon).", "r²SCAN single point (10 atoms, 486 k-points): 25 s on 4 vCPUs (AMD EPYC).", "Together these used 8.2 vCPU-minutes."]}}